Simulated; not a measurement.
{"subject": "Diffusion of one Cu adatom at a close-packed step of W(110)", "series": ["Adatoms at a close-packed step of W(110), in which the adatom changes", "Cu adatoms at a close-packed step of metals' bcc (110) faces, in which the substrate's metal changes"], "substrate": "The cell has W₈₀ and one adatom, in 10.95 × 11.83 Å at 90°, and is 24.8 Å high. It was cut from the bcc crystal (a = 3.162 Å in r²SCAN+rVV10), with close-packed rows along x, and its lowest 40 atoms are held. The slab is the vicinal (5 4 1) face, whose straight steps have no kinks and lie only four or five rows apart. The clean slab was relaxed in each semilocal method, also from one random shake, which found nothing lower by over 0.02 eV. No other reconstruction was tried, whatever the real face does.", "method": {"r²SCAN+rVV10": "Plane-wave PAW in the DFT code, with a cutoff of 450 eV (the middle of a smooth one), 3 × 3 k-points centred on Γ, Gaussian smearing of 0.15 eV extrapolated to zero, and a dipole correction. Sites and saddles were run without spin, unless a test of each found a lower magnetic state. Each site and saddle is converged to 0.03 eV/Å on DFT's own forces, and each saddle's DFT curvature along its path is negative or nearly zero, unless a doubt says otherwise. Forces had an SCF tolerance of 1e-6 eV an atom, which is looser than the default. Each energy had the default, and the program's search for lower electronic states. In a magnetic slab that search keeps the order of the slab's moments.", "PBEsol": "Converged in the same way at its own lattice constant (-0.2%), with a cutoff of 420 eV. Its points began at r²SCAN+rVV10's, and it had no search of its own for other sites or paths.", "RPBE": "Converged in the same way at its own lattice constant (+1.1%), with a cutoff of 420 eV. Its points began at r²SCAN+rVV10's, and it had no search of its own for other sites or paths.", "search": "The learned potential PET-MAD-S v1.6.0, corrected to this case's 26 r²SCAN+rVV10 points, proposed the structures. From 26 unlike places it found 4 sites and traced 5 paths between sites, and 1 exchange with one surface atom, of which DFT followed the lowest if it came within about 0.6 eV of the hops. Every energy here is DFT's, but which sites a saddle joins, and the stability of each point in other directions, rest on that corrected potential. An exchange that DFT didn't follow can still end far below the adatom's lowest site.", "left_out": "The energies have no zero-point or thermal part, and no spin–orbit coupling. The cell is neutral, and the surface has no defects but those named."}, "known_errors": ["Against 5 measured barriers along steps, r²SCAN+rVV10's median error is 35% (0.27 eV), and against 10 measured Ehrlich–Schwoebel barriers it is 0.15 eV (120% of their mean size), with 0.68 eV the worst. PBEsol's are 39% and 136%, and RPBE's 30% and 98%. Always guessing the median measured value would err by 18% and 0.05 eV (44%), so both miss our marks. It was noticed afterwards that one measured descent probably counts from a trap at the step's brink. Counted so, r²SCAN+rVV10's median error falls to 0.10 eV (85%), which still misses. Real steps have kinks, at which descent can be easier. On flat faces, mostly of metals, r²SCAN+rVV10's barriers have a median error of 26% against 87 measurements, which misses our mark of 20%.", "Against 26 measured adsorption energies of metal atoms, nearly all on metals, r²SCAN+rVV10's median error is 26% (0.53 eV; always guessing the measured median gives 15%), and it binds too strongly in 21. That misses our mark of 10%.", "A harder search from other starts, begun on another potential, was made for 7 random cases of this sort (1 slower one had not ended, and may do worse). It changed none of 27 barriers by over 0.03 eV, and 1 more had a value in only one of the searches. Rearranged structures are only met by chance, and it met one over 0.1 eV below the usual search's lowest in none of those cases.", "In 4 random cases at steps, one more layer with a finer k-mesh and more vacuum changed barriers by a mean of 0.02 eV (4% of their mean size) and at most 0.05 eV, and adsorption energies by a mean of 0.01 eV (1% or less of their mean size) and at most 0.01 eV. It changed one case's Ehrlich–Schwoebel barriers by more, from +0.09 to -0.06 eV by a hop, and from -0.07 to -0.16 by exchange. Wider terraces weren't tried. "], "meanings": "An adsorption energy is from the clean slab and the free atom, and is negative where the atom binds. The terrace's hop runs along the step, between the first and second rows behind the edge's own. A barrier for descending counts from the lowest site at the brink, or from the terrace's if the brink has none. An Ehrlich–Schwoebel barrier is the descent's saddle less that of the terrace's hop. In an exchange the adatom takes the place of an atom of the edge, and pushes it out to the step's foot. Exchange on the terrace and along the foot isn't covered, though on some (100) faces it is the terrace's easier move.", "doubts": ["Some of these results are doubtful; see the notes after them."], "energies_eV": {"barrier for hopping on the terrace": {"r²SCAN+rVV10": 0.317, "PBEsol": 0.312, "RPBE": 0.249}, "barrier for hopping along the step's foot": {"r²SCAN+rVV10": 0.406, "PBEsol": 0.384, "RPBE": 0.313}, "barrier for descending by a hop": {"r²SCAN+rVV10": 0.518, "PBEsol": 0.515, "RPBE": 0.378}, "Ehrlich–Schwoebel barrier, by a hop": {"r²SCAN+rVV10": 0.302, "PBEsol": 0.303, "RPBE": 0.201}, "energy at the step's foot, from the terrace": {"r²SCAN+rVV10": -0.507, "PBEsol": -0.504, "RPBE": -0.355}, "adsorption energy at the step's foot": {"r²SCAN+rVV10": -4.429, "PBEsol": -4.393, "RPBE": -3.439}}, "agreement_between_methods": ["The barrier for hopping along the step's foot spans 0.093 eV among these 3 methods, or 25% of their mean size.", "The adsorption energy at the step's foot spans 0.990 eV among these 3 methods, or 24% of their mean size.", "They agree on the sign of each energy that more than one of them gives."], "rates_per_second": {"about": "At 25, 100, 250 and 400 °C, for crossing one copy of that saddle from the site that its barrier counts from, by transition-state theory with no tunnelling or recrossing. Every method takes r²SCAN+rVV10's prefactors, which treat the adatom alone, on a held slab, as a quantum harmonic oscillator. The prefactors haven't been checked against measurements, and an error of 0.1 eV in a barrier changes a rate 49-fold at 25 °C and 5.6-fold at 400 °C.", "hopping on the terrace": {"prefactor": "1.2e12, 1.2e12, 1.2e12, 1.2e12 (from vibrations of 1.1, 3.6 and 5.7 THz at the site, and 3.2 and 5.9 THz across the saddle)", "r²SCAN+rVV10": "5.4e6, 6.4e7, 1.1e9, 5.2e9", "PBEsol": "6.5e6, 7.5e7, 1.2e9, 5.6e9", "RPBE": "7.6e7, 5.3e8, 4.9e9, 1.7e10", "fastest_over_slowest": "14, 8.3, 4.5, 3.2"}, "hopping along the step's foot": {"prefactor": "2.9e12, 2.9e12, 2.9e12, 2.9e12 (from vibrations of 2.7, 3.7 and 5.6 THz at the site, and 3.5 and 5.6 THz across the saddle)", "r²SCAN+rVV10": "4.0e5, 9.5e6, 3.5e8, 2.6e9", "PBEsol": "9.3e5, 1.9e7, 5.7e8, 3.8e9", "RPBE": "1.5e7, 1.7e8, 2.8e9, 1.3e10", "fastest_over_slowest": "37, 18, 7.9, 5"}, "descending by a hop": {"prefactor": "1.0e12, 1.0e12, 1.0e12, 1.0e12 (from vibrations of 0.9, 3.5 and 5.6 THz at the site, and 3.1 and 5.7 THz across the saddle)", "r²SCAN+rVV10": "1.8e3, 1.0e5, 1.0e7, 1.3e8", "PBEsol": "2.0e3, 1.1e5, 1.1e7, 1.4e8", "RPBE": "4.1e5, 7.8e6, 2.3e8, 1.5e9", "fastest_over_slowest": "2.3e2, 78, 22, 11"}}, "sites_and_saddles_in_r²SCAN+rVV10": {"terrace site": {"nearest_neighbours_A": "1 W at 2.49, 1 W at 2.51, 1 W at 2.75", "distance_beyond_the_edge's_row_A": -3.63, "height_over_the_edge's_row_A": 1.99, "most_displaced_atom_of_the_slab": "W, by 0.05 Å", "adatom's_Bader_charge_e": -0.23, "adatom's_Hirshfeld_moment_muB": 0.0, "change_in_the_work_function_eV": -0.21, "atoms_around_the_adatom_A": "Cu 0.00 0.00 0.00; W -1.09 -1.49 -1.66; W 0.74 1.07 -2.14; W 1.68 -1.45 -1.62; W -2.01 1.04 -2.09; W -0.19 -0.65 -4.01; W -0.13 -3.95 -1.27; W 3.47 1.03 -2.13"}, "saddle on the terrace": {"energy_over_the_terrace_site_eV": 0.317, "nearest_neighbours_A": "1 W at 2.47, 1 W at 2.48", "distance_beyond_the_edge's_row_A": -3.76, "height_over_the_edge's_row_A": 2.13, "most_displaced_atom_of_the_slab": "W, by 0.05 Å", "adatom's_Bader_charge_e": -0.17, "adatom's_Hirshfeld_moment_muB": 0.0, "change_in_the_work_function_eV": -0.28, "adatom's_rough_share_of_the_motion_along_the_path": 0.98, "atoms_around_the_adatom_A": "Cu 0.00 0.00 0.00; W 0.50 -1.65 -1.77; W -0.52 0.91 -2.25; W 2.24 0.87 -2.23; W -2.26 -1.59 -1.76; W 3.22 -1.62 -1.77; W -3.23 0.89 -2.24"}, "site at the brink": {"energy_over_the_terrace_site_eV": 0.1, "nearest_neighbours_A": "1 W at 2.50, 1 W at 2.52, 1 W at 2.81", "distance_beyond_the_edge's_row_A": -1.28, "height_over_the_edge's_row_A": 1.97, "most_displaced_atom_of_the_slab": "W, by 0.05 Å", "adatom's_Bader_charge_e": -0.24, "adatom's_Hirshfeld_moment_muB": 0.0, "change_in_the_work_function_eV": -0.16, "atoms_around_the_adatom_A": "Cu 0.00 0.00 0.00; W 1.03 0.88 -2.10; W -0.82 -1.66 -1.71; W -1.72 0.85 -2.06; W 1.93 -1.59 -1.66; W 0.03 -0.87 -3.96"}, "saddle of the descent by a hop": {"energy_over_the_terrace_site_eV": 0.619, "nearest_neighbours_A": "2 W at 2.51", "distance_beyond_the_edge's_row_A": 1.09, "height_over_the_edge's_row_A": 1.84, "most_displaced_atom_of_the_slab": "W, by 0.06 Å", "adatom's_Bader_charge_e": -0.22, "adatom's_Hirshfeld_moment_muB": 0.0, "cell's_moment_muB": 0.08, "change_in_the_work_function_eV": -0.2, "adatom's_rough_share_of_the_motion_along_the_path": 1.0, "atoms_around_the_adatom_A": "Cu 0.00 0.00 0.00; W -1.36 0.71 -1.99; W 1.40 0.70 -1.96; W 0.38 -1.09 -3.74; W 0.43 3.19 -2.42; W -2.36 -1.09 -3.74; W -0.52 1.47 -4.29; W 4.08 0.71 -2.00"}, "site at the step's foot": {"energy_over_the_terrace_site_eV": -0.507, "nearest_neighbours_A": "1 W at 2.46, 1 W at 2.63, 1 W at 2.67, 1 W at 2.79", "distance_beyond_the_edge's_row_A": 2.53, "height_over_the_edge's_row_A": -0.15, "most_displaced_atom_of_the_slab": "W, by 0.08 Å", "adatom's_Bader_charge_e": -0.26, "adatom's_Hirshfeld_moment_muB": 0.0, "change_in_the_work_function_eV": -0.04, "atoms_around_the_adatom_A": "Cu 0.00 0.00 0.00; W 1.01 0.72 -2.12; W -0.85 -1.85 -1.66; W -0.80 2.53 -0.31; W -1.78 0.70 -2.04; W 1.89 -1.81 -1.66; W 1.95 2.47 -0.33; W 0.04 -0.97 -4.04; W 0.06 3.26 -2.60"}, "saddle along the step's foot": {"energy_over_the_terrace_site_eV": -0.101, "nearest_neighbours_A": "1 W at 2.48, 1 W at 2.62, 1 W at 2.64", "distance_beyond_the_edge's_row_A": 2.6, "height_over_the_edge's_row_A": 0.03, "most_displaced_atom_of_the_slab": "W, by 0.04 Å", "adatom's_Bader_charge_e": -0.17, "adatom's_Hirshfeld_moment_muB": 0.0, "change_in_the_work_function_eV": -0.07, "adatom's_rough_share_of_the_motion_along_the_path": 0.97, "atoms_around_the_adatom_A": "Cu 0.00 0.00 0.00; W -0.62 0.74 -2.28; W 0.35 -1.81 -1.87; W 0.42 2.56 -0.51; W 2.15 0.73 -2.24; W -2.32 2.52 -0.50; W -2.38 -1.78 -1.85; W 3.08 -1.79 -1.87; W 3.13 2.55 -0.51; W -3.34 0.74 -2.25"}}, "clean_surface": {"work_function_eV": {"r²SCAN+rVV10": 4.75, "PBEsol": 4.71, "RPBE": 4.47}, "largest_Hirshfeld_moment_of_an_atom_muB": {"r²SCAN+rVV10": 0.26, "PBEsol": 0.0, "RPBE": 0.0}}, "free_atom": {"moment_muB": {"r²SCAN+rVV10": 1.0, "PBEsol": 1.0, "RPBE": 1.0}}, "notes_on_the_results": {"doubts": ["The clean slab is magnetic in r²SCAN+rVV10 (up to 0.26 μB on an atom), but not in PBEsol and RPBE. That magnetism may be an error of the functional, which its values then carry."]}, "run_times": ["r²SCAN+rVV10 relaxation of a bulk metal in the DFT code (1 atoms): 9 s on 8 vCPUs (AMD EPYC).", "r²SCAN+rVV10 relaxation of a clean slab (80 atoms): 2,432 s on 16 vCPUs (AMD EPYC).", "search for sites and paths on the learned potential PET-MAD-S v1.6.0 (81 atoms): 395 s on 8 vCPUs (AMD EPYC).", "r²SCAN+rVV10 single points that steer the search in the DFT code, 4 runs (81 atoms): 118 to 502 s each on 16 vCPUs (AMD EPYC, Intel Xeon).", "search for sites and paths on the learned potential PET-MAD-S v1.6.0, corrected to the DFT points so far, 3 runs (81 atoms): 138 to 489 s each on 8 vCPUs (AMD EPYC).", "r²SCAN+rVV10 points that settle a minimum, and its search for lower states, in the DFT code, 3 runs (81 atoms): 1,844 to 2,709 s each on 16 vCPUs (AMD EPYC).", "r²SCAN+rVV10 points that settle a saddle, and its search for lower states, in the DFT code, 3 runs (81 atoms): 2,884 to 3,841 s each on 16 vCPUs (AMD EPYC, Intel Xeon).", "r²SCAN+rVV10 single point of a clean slab, with the search for lower states, in the DFT code (80 atoms): 2,978 s on 16 vCPUs (AMD EPYC).", "r²SCAN+rVV10 states of a free atom in the DFT code (1 atoms): 31 s on 8 vCPUs (AMD EPYC).", "r²SCAN+rVV10 single points for the adatom's vibrations in the DFT code, 6 runs (81 atoms): 825 to 1,401 s each on 16 vCPUs (AMD EPYC, Intel Xeon).", "PBEsol relaxation of a bulk metal in the DFT code (1 atoms): 8 s on 8 vCPUs (AMD EPYC).", "PBEsol relaxation of a clean slab, 2 runs (80 atoms): 50 to 360 s each on 16 vCPUs (AMD EPYC).", "PBEsol single point of a clean slab, with the search for lower states, in the DFT code (80 atoms): 309 s on 16 vCPUs (AMD EPYC).", "PBEsol states of a free atom in the DFT code (1 atoms): 11 s on 8 vCPUs (AMD EPYC).", "PBEsol points that settle a minimum, and its search for lower states, in the DFT code, 3 runs (81 atoms): 325 to 461 s each on 16 vCPUs (AMD EPYC, Intel Xeon).", "PBEsol points that settle a saddle, and its search for lower states, in the DFT code, 3 runs (81 atoms): 357 to 430 s each on 16 vCPUs (AMD EPYC).", "RPBE relaxation of a bulk metal in the DFT code (1 atoms): 7 s on 8 vCPUs (AMD EPYC).", "RPBE relaxation of a clean slab, 2 runs (80 atoms): 54 to 325 s each on 16 vCPUs (AMD EPYC).", "RPBE single point of a clean slab, with the search for lower states, in the DFT code (80 atoms): 349 s on 16 vCPUs (AMD EPYC).", "RPBE states of a free atom in the DFT code (1 atoms): 11 s on 8 vCPUs (AMD EPYC).", "RPBE points that settle a minimum, and its search for lower states, in the DFT code, 3 runs (81 atoms): 340 to 610 s each on 16 vCPUs (AMD EPYC, Intel Xeon).", "RPBE points that settle a saddle, and its search for lower states, in the DFT code, 3 runs (81 atoms): 443 to 627 s each on 16 vCPUs (AMD EPYC, Intel Xeon)."]}